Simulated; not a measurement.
{"film": "amorphous In–Sn–Zn oxide (In:Sn:Zn = 4:1:1)", "defect": "an oxygen vacancy", "series": "Oxygen vacancies in amorphous In–Sn–Zn oxide (In:Sn:Zn = 4:1:1), from site to site", "method": "Plane-wave PAW DFT in our DFT code, at the one k-point (¼, ¼, ¼) and at the film's own fixed lattice. r²SCAN found the structures, with the middle of a smooth cutoff at 330 eV in the searches and then at 540 eV. HSE06, DD-PBE0 and HISS are single points at those structures, at 510 eV. DD-PBE0 has 1/ε∞ = 0.248 of exact exchange, by the film's calculated ε∞, and HISS is a double range-separated hybrid. An even number of electrons was relaxed without spin, and then tested for a lower magnetic state in r²SCAN, but in the hybrids only at saddles with a narrow gap. \"HSE06, relaxed\" is no single point, but has each structure converged again in HSE06. At each charge DFT relaxed starting structures about the site, and for a full shell that stayed there a learned potential proposed more. The lowest form at the site was taken, which needn't be the lowest in the cell. Where hops were searched, it then settled, step by step, into any lower minimum that it reaches with its electrons kept, either over less than 0.2 eV or, if that minimum is no hop away, by a way no higher than its lowest hop. Values are for the settled form unless they say otherwise. A vacancy lies at that O site of the perfect film which is left over when all O are matched to those by the least movement, so it can move while trapped electrons stay on some of the same metals. An ionised one often settles at another site, and its main level then includes that move. Annealing, which wasn't done, would let an ionised one find lower sites and the glass close up further about it, and so raise its levels. Where no other start held two electrons, some moved metals or an O by 1 to 3 Å to make room for them, and how fast such a form arises is unknown. A formation energy has the Fermi level at the conduction edge, counts O from ½O₂ and H from ½H₂ at rest, and has Kumagai and Oba's correction for a charge's images. A level (q/q′) is the Fermi level at which those charges tie. Levels are counted from the same method's conduction edge in the perfect cell, with its atoms at rest, so a negative one is in the gap and a positive one in the band. That edge is at Γ, from a 2×2×2 mesh. Electrons that spread over more than a quarter of the atoms are the band's, and give no value. Atoms' shares and charges, lengths and harmonic wavenumbers are r²SCAN's. A free energy adds the ideal gas and three modes for each atom that comes or goes, and no other change in the film's vibrations or edges. To see whether the glass itself had relaxed, each full shell's form was undone, with any missing O put back in the best of up to 25 holes. A form one hop away wasn't, and may include such a gain. It's the end of one of the lowest few hops, and others may end lower. A metal counts as bonded to O and to H within 2.65 and 2.45 Å for In, 2.6 and 2.35 Å for Sn and 2.5 and 2.25 Å for Zn. A bond to O is broken or made if it passes that by 0.15 Å on both sides. Coordinates are in Å from the O, the vacant site, the H or the middle of two H.", "film's_making": "The film is modelled by 6 cubic and periodic cells of 150 atoms, with no surface and no hydrogen of their own. They're fully oxidised (In at +3, Sn at +4, Zn at +2), so no cation dopes them, and they have no carriers. A learned potential cooled each from a melt, at 30 K/ps from 1,900 to 700 K, at no pressure. Its cations began mixed at random, and cells so small can't show whether they would separate. r²SCAN relaxed the cells to zero pressure, though a cube keeps a shear stress, mostly of 1 to 2 GPa, and aged them: it put a vacancy (neutral, and +2) or a proton at each O, or a hydride beside each metal atom, relaxed, undid that and relaxed again, and kept forms that were over 0.04 eV lower with no O–O or metal–metal bond. A wider search can still find lower ones. A sputtered or ALD film isn't made so, and its structure may differ.", "known_errors": "A random sample of defects was repeated, across some tens of amorphous oxides of In or Sn with various other cations. At the same structures, 34 r²SCAN levels differed in VASP by 0.03 eV, and 70 formation energies by 0.05 (root mean squares; 2 and 4% of the gap). From each method's conduction edge, 136 levels lay on average 0.53 eV higher in r²SCAN than in the RPA with G₀W₀'s edge, and 0.38 higher in HSE06 (20 and 14% of G₀W₀'s gap). DD-PBE0's and HISS's differed from the RPA's by 2 and 4% of it (root mean squares), though their gaps are 19 and 23% wider. None of those was a one-electron level, or that of a hydroxyl's own search. The following tests are of the same methods in amorphous In–Ga–Zn oxides, and not in this film. At 34 sites r²SCAN's search was repeated with twice the effort and another seed. Of their 60 forms, 49 kept their energy within 0.05 eV. Seven came out lower, by up to 0.4 eV (about 30% of r²SCAN's gap), and four higher, by up to 0.75. Forms in five compositions were relaxed again in cells eight times as large, in r²SCAN at the lower cutoff and with no new search. Some bare vacancies then gave their electrons to the band, and fell by 0.4 to 1.5 eV (30% of r²SCAN's gap or more), so the small cell can hold forms that a film wouldn't. They were all three neutral ones whose filled level lay within 0.3 eV of the conduction edge, three of 13 from there to 0.7, and seven of nine at +1 within 0.6, but none of 13 deeper forms. With electrons kept at the defect, 39 levels moved by 0.05 eV (root mean square; 4% of that gap), and 81 formation energies by 0.06, but 20 others, in which more than five atoms move over 0.5 Å, by 0.18 (15%). Where the ionised vacancy barely stays at its site, how far it settles depends on the search. ", "lab_check": "Nothing that this method gives for defects in this film has been checked against measurements. Against six measured amorphous oxides with Sn or Mg, HSE06's gaps were on average 31% too narrow, and HISS's and DD-PBE0's 12 and 15% off (root mean squares). What follows is of the same method in oxides of In, Ga and Zn alone. We found no measured thermodynamic level or formation energy of this defect in an amorphous film, so those and their trends with composition are unchecked. In crystalline ZnO, each method makes the vacancy deep, with no stable +1 charge, as is observed. Its filled level's depth there was 32% (1.0 eV) less than its absorption peak's energy in HSE06, which misses our bar of 0.8 eV, and 9 to 11% less in DD-PBE0 and HISS. With no bar set, 53 neutral vacancies' filled levels in amorphous InGaZnO₄ were compared with the mean optical depths of states in two sorts of transistor, which were put down to vacancies only by comparison with DFT. On average HSE06's were 17 and 31% too shallow, DD-PBE0's 36 and 13% too deep, and HISS's within 15%. HSE06's gap of amorphous InGaZnO₄ is 21% under measured ones, and DD-PBE0's and HISS's are 8 to 9% over.", "cell": {"atoms": "In40 Sn10 Zn10 O90", "side_Å": 12.41, "film's_density_g/cm³": 6.72}, "site": "cell 3, site 80 (In2SnZn), an O that was chosen at random, apart from its cell's others", "that_O_in_the_perfect_film": {"its_metals_(and_how_many_O_each_has)": "Zn at 2.02 Å (4 O), Sn at 2.08 Å (6 O), In at 2.14 Å (6 O), In at 2.55 Å (7 O)", "Bader_charge_e": -1.29, "electron's_potential_energy_over_the_mean_at_O_eV": 0.01, "atoms_within_3.5_Å_xyz": "O 0.00 0.00 0.00; Zn 1.33 1.52 -0.07; Sn 0.20 -1.49 -1.44; In -1.24 -0.22 1.73; In -1.52 1.42 -1.48; O -2.73 0.13 -0.13; O 0.68 1.98 -1.84; O 1.32 -2.60 -0.04; O 2.76 0.55 0.97; O -1.21 -0.23 -2.74; O 2.02 -0.84 -2.06; O 0.39 1.19 2.75; O -1.47 -2.52 -1.10; O -2.13 -2.09 1.55; In 3.02 -1.52 0.59; O -1.55 3.12 -0.21"}, "cell's_gap_eV": {"r²SCAN": 0.91, "HSE06": 1.93, "DD-PBE0": 2.6, "HISS": 2.84, "HSE06, relaxed": 2.03}, "calculated_static_permittivity_in_the_correction": 15.4, "charges": [{"charge": "+2", "starting_structures": "28, of which 4 went to another place or bonding", "has_settled_at_another_O_site": {"its_metals_(and_how_many_O_each_has)": "Zn at 1.94 Å (4 O), Zn at 1.99 Å (5 O), In at 2.30 Å (6 O), In at 2.31 Å (7 O)", "Bader_charge_e": -1.3, "electron's_potential_energy_over_the_mean_at_O_eV": 0.64}, "from_the_chosen_site_Å": 2.79, "film's_change": {"furthest_move": "O by 2.60 Å", "move_over_0.5_Å": "2 O, 1 In and 1 Zn", "bonds_broken": "4 In–O and 3 Zn–O", "bonds_made": "3 In–O, 1 Sn–O and 1 Zn–O"}, "atoms_within_3.5_Å_xyz": "Zn 1.32 -1.14 -1.31; Zn 0.50 -0.55 2.28; In -0.48 1.57 -1.90; O 0.00 -0.37 -2.52; O -0.78 -1.83 1.68; In -2.46 -0.70 0.48; O -2.24 0.54 -1.24; O 0.14 2.66 -0.32; O -2.20 1.08 1.55; O 0.70 1.33 2.53; O 1.32 -2.76 -0.26; O -1.93 -2.27 -0.85; O 2.95 -0.11 -1.03; In -0.77 2.66 1.69", "formation_energy_eV": {"r²SCAN": 1.46, "HSE06": 1.38, "DD-PBE0": 1.98, "HISS": 2.27, "HSE06, relaxed": 1.48}, "of_which_the_images'_correction_in_r²SCAN_eV": 0.3, "a_lower_form_one_hop_away": {"hop": "the vacancy moves", "barrier_in_r²SCAN_eV": 0.79, "formation_energy_eV": {"r²SCAN": 1.13, "HSE06": 1.2, "DD-PBE0": 1.8, "HISS": 2.24, "HSE06, relaxed": 1.29}}, "formation_energy_at_the_chosen_site,_before_it_settles_eV": {"r²SCAN": 1.49, "HSE06": 1.33, "DD-PBE0": 1.93, "HISS": 2.14, "HSE06, relaxed": 1.45}}, {"charge": "+1", "starting_structures": "3, of which 3 gave electrons to the conduction band", "no_form": "r²SCAN found none here, and the hybrids weren't tried."}, {"charge": "0", "starting_structures": "36, of which 19 gave electrons to the conduction band", "trapped_electrons": {"of_the_highest_filled_level": "Sn with 3 O has 22% (and gains 1.02 e)"}, "film's_change": {"furthest_move": "Sn by 0.86 Å", "move_over_0.5_Å": "1 Sn, 1 O, 1 Zn and 2 In", "bonds_broken": "3 In–O and 2 Sn–O", "bonds_made": "2 In–O and 1 Zn–O"}, "atoms_within_3.5_Å_xyz": "Sn 0.28 -1.34 -0.58; In -1.31 -0.19 1.79; O 0.63 1.74 -1.69; O -2.51 0.17 -0.11; In -1.56 1.48 -1.58; Zn 1.84 1.94 -0.25; O 1.76 -0.99 -1.99; O 2.75 0.54 0.94; O 0.33 1.23 2.71; O -1.31 -2.50 -1.14; O 1.51 -2.81 0.17; O -2.12 -2.12 1.45; O -1.48 -0.03 -3.00", "trapped_electrons'_Kohn–Sham_level_eV": {"r²SCAN": -0.75, "HSE06": -1.39, "DD-PBE0": -2.04, "HISS": -2.04, "HSE06, relaxed": -1.4}, "formation_energy_eV": {"r²SCAN": 3.3, "HSE06": 2.87, "DD-PBE0": 2.89, "HISS": 3.04, "HSE06, relaxed": 2.86}, "a_lower_form_one_hop_away": {"hop": "the vacancy moves", "barrier_in_r²SCAN_eV": 2.08, "formation_energy_eV": {"r²SCAN": 2.85, "HSE06": 2.66, "DD-PBE0": 2.67, "HISS": 3.08, "HSE06, relaxed": 2.65}}}], "level_(+2/0)_from_the_conduction_edge_eV": {"r²SCAN": 0.92, "HSE06": 0.75, "DD-PBE0": 0.45, "HISS": 0.39, "HSE06, relaxed": 0.69}, "that_level_with_the_lower_forms_one_hop_away_eV": {"r²SCAN": 0.86, "HSE06": 0.73, "DD-PBE0": 0.44, "HISS": 0.42, "HSE06, relaxed": 0.68}, "stable_charge_at_the_conduction_edge,_before_any_hop": {"r²SCAN": "+2", "HSE06": "+2", "DD-PBE0": "+2", "HISS": "+2", "HSE06, relaxed": "+2"}, "those_methods_agree_on_it": true, "levels_with_every_charge_at_the_chosen_site_eV": {"(+2/0)": {"r²SCAN": 0.9, "HSE06": 0.77, "DD-PBE0": 0.48, "HISS": 0.45, "HSE06, relaxed": 0.71}}, "note_on_the_runs": "A run of rough relaxations has up to four, with the time of all and the steps of the longest.", "run_times": ["rough r²SCAN relaxations of a search, in our DFT code, 41 runs (149 to 150 atoms): 79 to 1,321 s each on 4 vCPUs (AMD EPYC, Intel Xeon).", "relaxations with a learned potential, and not DFT, 2 runs (149 atoms): 7 to 9 s each on one shared H100.", "r²SCAN relaxation and single point, in our DFT code, 5 runs (149 to 150 atoms): 131 to 535 s each on 8 vCPUs (AMD EPYC, Intel Xeon).", "single points in HSE06, DD-PBE0, HISS, with the search for lower states, in our DFT code, 4 runs (149 to 150 atoms): 40 to 55 s each on one H100.", "HSE06 relaxation and single point, in our DFT code, 4 runs (149 to 150 atoms): 20 to 30 s each on one H100.", "the molecule O₂ in each method, in our DFT code (2 atoms): 44 s on one H200.", "r²SCAN force constants by finite differences, in our DFT code (150 atoms): 488 s on 8 vCPUs (Intel Xeon).", "single points in r²SCAN, HSE06, DD-PBE0, HISS, with the search for lower states, in our DFT code (150 atoms): 98 s on one H100.", "single points in HSE06, with the search for lower states, in our DFT code (150 atoms): 40 s on one H100."]}